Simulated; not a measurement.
{"formula": "V2Rh5Si", "space_group": "Pbam", "property": "electric field gradients and quadrupole couplings", "method": {"name": "r²SCAN", "program": "dft", "known_error": "In our tests on 74 crystals, none a known magnet or with a U, 83 quadrupole couplings lay typically 10% from the measured ones, but small ones can be far off, and in four salts with nearly degenerate d orbitals Fe's Mössbauer splittings were mostly 1.6 to 3 times too large."}, "notes": ["The gradients are for atoms at rest. Vzz is the tensor's principal value of largest size. A coupling is the size of eQVzz/h, for the isotope's tabulated quadrupole moment Q (Stone, IAEA, INDC(NDS)-0833, 2021). A site's number counts its element's sites in the structure's order.", "The gradients are those of the magnetic state, whose order, uneven filling of the orbitals or slight distortion can give a site a gradient or an asymmetry that the structure's symmetry forbids. Where it makes a site's atoms differ, the largest is given. An NQR line leaves out the hyperfine field of that order, which would split it.", "The remaining notes are on the crystal's structure and ground state.", "r²SCAN can give a metal moments that are too large, or that the real one lacks, and can choose the wrong order."], "caution": "Some of these results are doubtful; see the notes after them.", "values": {"sites": {"V": {"Vzz_1e21_V_per_m2": -0.2, "asymmetry": 0.77, "Vzz_axis": "towards a neighbouring Rh", "isotope": "51V", "quadrupole_coupling_size_MHz": 0.255, "highest_NQR_line_MHz": 0.051}, "Rh1": {"Vzz_1e21_V_per_m2": -3.71, "asymmetry": 0.9}, "Rh2": {"Vzz_1e21_V_per_m2": -3.07, "asymmetry": 0.77}, "Rh3": {"Vzz_1e21_V_per_m2": 3.32, "asymmetry": 0.83}, "Si": {"Vzz_1e21_V_per_m2": 2.96, "asymmetry": 0.24}}}, "structure": {"cell": {"a": 5.307, "b": 10.334, "c": 3.89}, "sites": [["V", "4g", 0.173, 0.143, 0], ["Rh", "2b", 0, 0, 0.5], ["Rh", "4g", 0.1841, 0.3964, 0], ["Rh", "4h", 0.0759, 0.7384, 0.5], ["Si", "2d", 0, 0.5, 0.5]], "relaxed_in": "r²SCAN", "starting_structure": "a calculated one from the Alexandria database"}, "ground_state": {"method": "r²SCAN", "program": "dft", "energy_above_hull_meV_per_atom": 0, "magnetic_order": "antiferromagnetic"}, "notes_on_the_results": {"notes": ["At V, a coarser mesh of k-points changes the gradient by 6%.", "By Löwdin's projections, V's d orbitals hold 3.75 electrons, and dxy + dx²−y² − (dxz + dyz)/2 − dz² is 0.00, with z along the axis of Vzz. These counts move charge from anions to cations, so they compare only between sites with like neighbours, and to about 0.03 electron. A positive imbalance makes Vzz more positive, but uneven p orbitals, which aren't counted, often outweigh it.", "At Rh1, Rh2, Rh3 and Si, a coarser mesh of k-points may change the gradient by up to a quarter, or by 0.04 × 10²¹ V/m² where it is small.", "Where the asymmetry is near 1, Vzz's sign and axis say little."]}, "run_times": {"this_property": ["r²SCAN single point with electric field gradients, 2 runs (32 atoms, spin-polarised): 63 s (120 k-points) and 2.2 min (240 k-points) on 16 vCPUs (AMD EPYC).", "r²SCAN single point (32 atoms, 210 k-points, spin-polarised): 1.9 min on 16 vCPUs (AMD EPYC).", "Together these used 82 vCPU-minutes."]}}